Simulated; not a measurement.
{"what": "The passage of one Nb atom through monolayer InSe with one Se vacancy in the upper face.", "series": ["Metals through monolayer InSe with one Se vacancy in the upper face (the metal changes)", "Nb through openings in monolayer InSe (the opening changes)", "Nb through sheets with one chalcogen vacancy in the upper face (the sheet changes)"], "method": "Plane-wave PAW DFT in our DFT code, with a smooth cutoff about 450 eV, Gaussian smearing of 0.01 eV, a dipole correction and a search for lower electronic states at each minimum and top. Structures, and every value that names no other method, are from r²SCAN+rVV10 on Γ alone, at its own lattice constant. The values of HSE06+rVV10, rev-vdW-DF2, RPBE are single points at those structures, and not their own minima or saddles. HSE06's rVV10 has our DFT code's own fitted damping. RPBE has no dispersion. Each value under energies includes the change that r²SCAN+rVV10 gave on a Γ-centred 3×3 k-mesh. The periodic cell is neutral, with one guest, and the sheet free-standing, with no substrate, metal film or field. Energies are static, with no zero-point or thermal terms, and with collinear spin and no spin–orbit coupling.", "search": "The learned potential PET-MAD-S 1.6 proposed the structures: it dropped the atom on up to ten spots of each face (or of one, where they're alike) and put it at 16 random places in the sheet, all within 2.9 Å of the defect's middle, and relaxed 15 ways through, of which 1 had its minima relaxed in DFT. The minima and tops given here were then relaxed in r²SCAN+rVV10, with every atom free and the cell fixed, the tops by a climbing elastic band. The atom was also dropped into the widest channel in r²SCAN+rVV10 itself. The path is the lowest over all those hops, which may be joined through copies by symmetry. Hops that looked far lower than the highest weren't climbed. No path was tried on which the atom stays behind in place of one of the sheet's, so a lower route may exist. The landings and the path were chosen on the coarser k-mesh. In choosing the deepest minimum, one more within 0.15 eV of the lowest was also compared on the finer one.", "lab_check": "The barriers are unchecked, as we found no measured one for a metal's passage through a known opening. Against related measurements, mostly on supported sheets or bulk crystals, r²SCAN+rVV10 missed two of our marks. Taking a top under the free atom's energy plus 0.3 eV as passable, it gave 4 of 5 reported outcomes (3 of them inferred with DFT's help), but not the only one that was blocked, Au at bilayer silica. For K on graphene it gave a binding 46% (0.46 eV) stronger, and a height just over 7% lower, than those on graphite, against marks of 25% and 7%. It met our marks on 6 bond lengths in graphene's holes (1.2% off on average; 4 are EXAFS fits of N-doped carbon powders) and on adatoms' sites and magnetism (5 of 6 right, but not Co's site).", "known_errors": "The search can miss a lower path or minimum. A second one, with other random starts and twice the effort, moved 5 of 58 random cases' barriers by over 0.1 eV: one down by 0.4 eV (53%), and four up by 8 to 14%. Another learned potential led DFT to a barrier over 0.1 eV lower in 2 of 27 (by 4 to 5%), and to such a deeper minimum in 1 of 28 (by 7% of its binding). Cells about twice as large moved 10 barriers by 0.05 eV on average (1.5% of their mean, but 45% of the smallest), and their binding energies by up to 7%, though the cases that depend most on the k-mesh weren't among them. In 4 cases VASP, on the same structures, differed by up to 0.02 eV in the barrier (at most 8%) and up to 0.13 eV in the binding energy (29% of that one).", "definitions": "A minimum counts if the guest has pulled none of the sheet's atoms from its place and lies within 3.7 Å of the defect's axis, or else only where no other was found. A landing is the lowest such one that an atom dropped from that side relaxed into, which can lie within the sheet, or at which the proposed paths stopped at over 3.2 Å from the middle on that side, if the way from there has the same top. A barrier is the path's top over that landing, so it leaves out the energy to get away again afterwards. The binding energy is the free atom's and the empty sheet's, less that of the deepest minimum that counts, which needn't lie on the path. A height is over the sheet's middle plane, as that lies about the atom. The solid metal is bcc Nb. An atom is out of its place if it has lost over half of its bonds or, except at a landing, if the guest has taken its site. Such exchanges weren't searched for, and can lie much deeper.", "empty_sheet": {"cell": "In32Se31", "unstrained_lattice_constant_A": 4.007, "faces_are_alike": false, "widest_straight_channel_radius_to_the_nuclei_A": 2.16, "cell_moment_muB": {"r²SCAN+rVV10": 0.0, "HSE06+rVV10": 0.0, "rev-vdW-DF2": 0.0, "RPBE": 0.0}, "highest_filled_and_lowest_empty_level_from_the_upper_vacuum_eV": {"r²SCAN+rVV10": [-5.92, -4.2], "HSE06+rVV10": [-6.11, -4.07]}, "about": "This is the lowest form that was found from starts near the plain cut. One whose atoms have hopped to other sites could be lower.", "largest_move_as_the_opening_relaxed_A": 0.35}, "free_atom_moment_muB": {"r²SCAN+rVV10": 5.0, "HSE06+rVV10": 5.0, "rev-vdW-DF2": 5.0, "RPBE": 5.0}, "outcome": "A trap lies on the path, out of which the atom has to climb about 1.7 eV in r²SCAN+rVV10, more than the barrier from above. On the way from below the atom meets a trap, out of which it has to climb about 1.4 eV in r²SCAN+rVV10, more than the barrier from that side. The highest hop stays outside the sheet, on one face, so the crossing itself is easier than the barrier. A negative barrier means that those single points put the top's structure under the landing's, so that they show no barrier at that structure. In r²SCAN+rVV10 the cell's moment is 1 μB at the upper landing and 3 at the top, so the barrier assumes that the spin changes freely on the way.", "energies": {"barrier_from_above_eV": {"r²SCAN+rVV10": 1.57, "HSE06+rVV10": 1.6, "rev-vdW-DF2": 1.11, "RPBE": 0.94}, "barrier_from_below_eV": {"r²SCAN+rVV10": 0.63, "HSE06+rVV10": 0.67, "rev-vdW-DF2": 0.07, "RPBE": -0.01}, "binding_energy_eV": {"HSE06+rVV10": 4.28, "rev-vdW-DF2": 4.52, "RPBE": 3.57}, "top_over_the_free_atom_eV": {"r²SCAN+rVV10": -2.18, "HSE06+rVV10": -2.2, "rev-vdW-DF2": -3.06, "RPBE": -2.43}, "top_over_the_deepest_minimum_eV": {"HSE06+rVV10": 2.08, "rev-vdW-DF2": 1.46, "RPBE": 1.13}, "top_over_the_solid_metal_eV": {"r²SCAN+rVV10": 4.58}}, "landing_from_above": {"height_A": 3.11, "nearest_neighbours_A": {"Se": [2.67, 2.67], "In": [2.77, 2.77, 3.11]}, "guest_hirshfeld_moment_muB": 1.03, "guest_bader_charge_e": 0.86, "largest_move_of_a_sheet_atom_A": 0.64, "cell_moment_muB": {"r²SCAN+rVV10": 1.0, "HSE06+rVV10": 1.0, "rev-vdW-DF2": 1.0, "RPBE": 1.0}, "highest_filled_and_lowest_empty_level_from_the_upper_vacuum_eV": {"r²SCAN+rVV10": [-5.3, -4.31], "HSE06+rVV10": [-5.51, -4.01]}}, "landing_from_below": {"height_A": -4.03, "nearest_neighbours_A": {"Se": [2.55, 2.6, 2.6]}, "guest_hirshfeld_moment_muB": 2.61, "guest_bader_charge_e": 1.06, "largest_move_of_a_sheet_atom_A": 0.5, "cell_moment_muB": {"r²SCAN+rVV10": 3.0, "HSE06+rVV10": 3.0, "rev-vdW-DF2": 3.0, "RPBE": 3.0}, "highest_filled_and_lowest_empty_level_from_the_upper_vacuum_eV": {"r²SCAN+rVV10": [-4.92, -4.29], "HSE06+rVV10": [-5.1, -4.19]}}, "deepest_minimum": {"nearest_neighbours_A": {"Se": [2.64, 2.83], "In": [2.78, 2.84, 2.86, 2.88, 2.9, 3.11]}, "guest_hirshfeld_moment_muB": 0.82, "guest_bader_charge_e": 0.78, "sheet_bonds_opened": ["In–Se from 2.68 to 3.40 Å"], "sheet_bonds_made": ["In–In from 3.40 to 2.80 Å"], "largest_move_of_a_sheet_atom_A": 0.87, "cell_moment_muB": {"r²SCAN+rVV10": 1.0, "HSE06+rVV10": 1.0, "rev-vdW-DF2": 1.0, "RPBE": 1.0}, "highest_filled_and_lowest_empty_level_from_the_upper_vacuum_eV": {"r²SCAN+rVV10": [-5.32, -4.39], "HSE06+rVV10": [-5.56, -4.17]}}, "top_of_the_path": {"height_A": -4.02, "nearest_neighbours_A": {"Se": [2.48, 2.58, 2.6, 2.99], "In": [2.99]}, "guest_hirshfeld_moment_muB": 2.17, "guest_bader_charge_e": 1.17, "sheet_bonds_opened": ["In–Se from 2.65 to 3.71 Å", "In–Se from 2.65 to 5.40 Å"], "largest_move_of_a_sheet_atom_A": 2.42, "cell_moment_muB": {"r²SCAN+rVV10": 3.0, "HSE06+rVV10": 3.0, "rev-vdW-DF2": 3.0, "RPBE": 3.0}, "highest_filled_and_lowest_empty_level_from_the_upper_vacuum_eV": {"r²SCAN+rVV10": [-4.86, -4.41], "HSE06+rVV10": [-5.09, -4.29]}, "energy_of_bending_the_sheet_alone_eV": 4.46}, "path": {"about": "From above to below, in r²SCAN+rVV10, without the finer mesh. Energies count from the landing from above, and the images' include the smearing's entropy.", "steps": [{"minimum_eV": 0.0, "height_A": 3.11, "nearest_neighbours_A": {"Se": [2.67, 2.67], "In": [2.77, 2.77, 3.11]}}, {"hop": "climbed", "top_eV": 0.15, "images_height_A": [3.11, 3.13, 3.16, 3.16, 3.14], "images_eV": [0.0, 0.03, 0.12, 0.15, 0.11], "images_cell_moment_muB": [1.0, 1.0, 1.0, 1.0, 1.0]}, {"minimum_eV": 0.11, "height_A": 3.14, "nearest_neighbours_A": {"Se": [2.5, 2.5], "In": [2.8, 2.8, 3.12]}}, {"hop": "climbed", "top_eV": 0.43, "images_height_A": [3.14, 3.18, 2.36, 1.63, 1.23, 0.79, 0.4, 0.14, -0.13], "images_eV": [0.11, -0.02, 0.43, 0.22, 0.14, 0.12, -0.16, -0.31, -0.21], "images_cell_moment_muB": [1.0, 1.0, 1.0, 1.0, 1.0, 1.0, 1.0, 1.0, 1.0], "its_dips_relaxed": [{"minimum_eV": -0.03, "height_A": 3.16, "nearest_neighbours_A": {"Se": [2.35, 2.53], "In": [2.76, 2.8]}}, {"minimum_eV": -0.32, "height_A": 0.14, "nearest_neighbours_A": {"Se": [2.64, 2.83], "In": [2.78, 2.84, 2.86, 2.88, 2.9, 3.11]}}]}, {"minimum_eV": -0.21, "height_A": -0.13, "nearest_neighbours_A": {"In": [2.7, 2.79, 2.83, 2.92, 2.96, 3.02], "Se": [2.73, 2.95, 3.03]}}, {"hop": "climbed", "top_eV": 0.47, "images_height_A": [-0.13, -0.73, -0.88, -1.0, -1.66, -1.84, -1.82, -1.72, -1.78], "images_eV": [-0.21, 0.15, 0.05, 0.14, 0.4, 0.43, 0.47, 0.35, 0.24], "images_cell_moment_muB": [1.0, 1.0, 1.0, 1.0, 1.0, 1.0, 1.0, 1.0, 1.0], "its_dips_relaxed": [{"minimum_eV": 0.05, "height_A": -0.88, "nearest_neighbours_A": {"In": [2.7, 2.72, 2.82, 2.85, 2.9], "Se": [2.87, 2.88, 2.96]}}]}, {"minimum_eV": 0.24, "height_A": -1.78, "nearest_neighbours_A": {"Se": [2.37, 2.58, 2.72], "In": [2.81, 2.84, 2.89]}}, {"hop": "climbed", "top_eV": 0.42, "images_height_A": [-1.78, -1.72, -2.14, -2.22, -2.22], "images_eV": [0.24, 0.35, 0.29, 0.42, 0.35], "images_cell_moment_muB": [1.0, 1.0, 1.0, 1.0, 1.0], "its_dips_relaxed": [{"minimum_eV": 0.23, "height_A": -2.2, "nearest_neighbours_A": {"Se": [2.31, 2.69, 2.8], "In": [2.75, 2.93, 2.97, 3.22]}}]}, {"minimum_eV": 0.35, "height_A": -2.22, "nearest_neighbours_A": {"Se": [2.32, 2.72, 2.78], "In": [2.64, 2.94, 3.0, 3.21]}}, {"hop": "climbed", "top_eV": 0.4, "images_height_A": [-2.22, -2.5, -2.93, -3.16, -3.16], "images_eV": [0.35, 0.4, -0.05, 0.25, 0.0], "images_cell_moment_muB": [1.0, 1.0, 1.0, 1.0, 1.0], "its_dips_relaxed": [{"minimum_eV": -0.11, "height_A": -2.97, "nearest_neighbours_A": {"Se": [2.29, 2.74, 2.75], "In": [2.81, 2.81, 2.96]}}]}, {"minimum_eV": 0.0, "height_A": -3.16, "nearest_neighbours_A": {"Se": [2.27, 2.54, 2.54], "In": [2.81, 2.81, 3.21]}}, {"hop": "climbed", "images_height_A": [-3.16, -3.37, -4.09, -4.02, -3.87, -3.14, -2.97, -2.97, -4.03], "images_eV": [0.0, 0.26, 1.09, 1.34, 0.98, 0.76, -0.07, 0.08, 0.99], "images_cell_moment_muB": [1.0, 1.0, 3.0, 3.0, 3.0, 1.0, 1.0, 1.0, 3.0], "its_dips_relaxed": [{"minimum_eV": -0.08, "height_A": -2.96, "nearest_neighbours_A": {"Se": [2.29, 2.73, 2.77], "In": [2.78, 2.8, 3.1]}}]}, {"minimum_eV": 0.99, "height_A": -4.03, "nearest_neighbours_A": {"Se": [2.55, 2.6, 2.6]}}], "crosses_this_far_from_the_axis_A": 2.2}, "structures": {"about": "Cartesian positions in Å, from r²SCAN+rVV10, of the guest and of 24 of the sheet's atoms about its way.", "cell": [[16.03, 0.0, 0.0], [-8.015, 13.882, 0.0], [0.0, 0.0, 19.0]], "empty": ["In -1.70 0.98 1.35", "In -1.94 1.12 -1.46", "Se 0.00 0.00 -2.88", "Se -1.94 3.34 2.62", "Se -2.00 3.47 -2.66", "In 0.00 -1.97 1.35", "In 0.00 -2.24 -1.46", "Se 1.92 -3.35 2.62", "Se 2.01 -3.47 -2.66", "In 1.70 0.98 1.35", "In 1.94 1.12 -1.46", "Se 3.86 0.01 2.62", "Se -6.00 -3.46 2.69", "Se -6.02 -3.48 -2.67", "In -5.96 1.16 1.42", "In -6.00 1.16 -1.37", "Se -3.86 0.01 2.62", "Se -4.01 0.00 -2.66", "In -1.97 -5.74 1.42", "In -2.00 -5.77 -1.37", "In -4.00 -2.31 1.38", "In -4.02 -2.32 -1.40", "Se -1.92 -3.35 2.62", "Se -2.01 -3.47 -2.66"], "landing_from_above": ["Nb -1.16 -0.67 2.96", "In -1.80 1.22 1.04", "In -2.01 1.21 -1.71", "Se 0.05 0.02 -2.83", "Se -2.02 3.40 2.58", "Se -1.99 3.59 -2.84", "In 0.16 -2.16 1.04", "In 0.04 -2.35 -1.71", "Se 1.94 -3.45 2.59", "Se 2.12 -3.52 -2.84", "In 1.36 0.79 1.86", "In 1.84 1.06 -1.04", "Se 3.89 -0.03 2.68", "Se -5.99 -3.46 2.68", "Se -6.01 -3.47 -2.63", "In -5.91 1.18 1.40", "In -5.98 1.13 -1.41", "Se -3.76 -0.07 2.76", "Se -4.07 -0.03 -2.81", "In -1.93 -5.71 1.40", "In -2.01 -5.75 -1.41", "In -4.01 -2.31 1.36", "In -3.97 -2.29 -1.45", "Se -1.94 -3.21 2.76", "Se -2.06 -3.51 -2.80"], "landing_from_below": ["Nb -2.03 -1.16 -3.97", "In -1.58 1.34 1.63", "In -2.17 1.30 -1.18", "Se -0.21 -0.15 -2.50", "Se -2.04 3.68 2.80", "Se -1.99 3.48 -2.75", "In 0.37 -2.06 1.57", "In 0.01 -2.61 -1.23", "Se 2.16 -3.62 2.80", "Se 2.03 -3.48 -2.78", "In 1.29 0.73 1.50", "In 1.98 1.15 -1.21", "Se 3.83 0.02 2.60", "Se -5.89 -3.40 2.62", "Se -6.02 -3.47 -2.70", "In -5.90 1.15 1.42", "In -6.14 1.22 -1.38", "Se -3.81 0.10 2.63", "Se -4.05 -0.05 -2.75", "In -1.95 -5.67 1.42", "In -2.01 -5.90 -1.38", "In -3.84 -2.23 1.43", "In -4.05 -2.36 -1.36", "Se -1.81 -3.34 2.64", "Se -2.11 -3.50 -2.85"], "deepest_minimum": ["Nb -1.88 -2.01 0.17", "In -2.24 0.48 1.56", "In -1.95 0.58 -1.54", "Se 0.26 0.07 -2.99", "Se -1.99 3.03 2.39", "Se -2.01 3.14 -2.41", "In 0.45 -1.23 1.48", "In 0.40 -2.11 -1.51", "Se 1.93 -3.26 2.59", "Se 2.19 -3.52 -2.74", "In 2.09 1.03 1.33", "In 2.14 1.26 -1.51", "Se 4.16 0.03 2.66", "Se -6.21 -3.59 2.75", "Se -6.06 -3.52 -2.62", "In -6.02 1.19 1.46", "In -5.96 1.19 -1.36", "Se -4.35 0.08 3.17", "Se -4.21 0.02 -2.93", "In -2.07 -5.74 1.41", "In -1.98 -5.72 -1.36", "In -4.34 -2.13 1.71", "In -4.28 -2.10 -1.37", "Se -2.05 -3.30 2.47", "Se -1.98 -3.24 -2.37"], "top_of_the_path": ["Nb -3.28 -2.17 -3.67", "In -1.95 1.15 1.20", "In -1.23 0.99 -1.70", "Se -1.08 -1.39 -4.53", "Se -1.95 3.44 2.64", "Se -1.91 3.46 -2.66", "In 0.07 -1.97 0.93", "In 0.02 -1.82 -2.15", "Se 1.89 -3.33 2.46", "Se 2.09 -3.45 -2.76", "In 1.42 0.85 1.77", "In 2.08 1.26 -1.05", "Se 3.90 0.01 2.65", "Se -6.10 -3.50 2.89", "Se -5.83 -3.35 -2.67", "In -5.93 1.17 1.54", "In -6.00 1.18 -1.26", "Se -3.87 0.15 2.89", "Se -3.82 0.06 -2.45", "In -1.98 -5.82 1.52", "In -1.98 -6.12 -1.24", "In -4.06 -2.23 1.89", "In -4.26 -2.13 -0.85", "Se -1.80 -3.35 2.50", "Se -2.12 -3.52 -1.81"]}, "run_times": ["relaxation with r²SCAN+rVV10 in our DFT code (4 atoms): 9 s on 8 vCPUs (AMD EPYC).", "starting structures, relaxed by the learned potential PET-MAD-S 1.6 (63 atoms): 28 s on 4 vCPUs (AMD EPYC).", "r²SCAN+rVV10 relaxations in our DFT code, with searches for lower electronic states, 29 runs (63 to 64 atoms): 47 to 893 s each on 16 vCPUs (AMD EPYC, AMD EPYC 9755, Intel Xeon).", "a search for resting places and paths, by the learned potential PET-MAD-S 1.6 (64 atoms): 823 s on 8 vCPUs (Intel Xeon).", "r²SCAN+rVV10 climbing elastic band in our DFT code, with a search for lower electronic states at its top, 6 runs (64 atoms): 1,232 to 4,409 s each on 16 vCPUs (AMD EPYC, AMD EPYC 9755, Intel Xeon).", "single points in our DFT code, with searches for lower electronic states, by r²SCAN+rVV10, rev-vdW-DF2, RPBE, 7 runs (1 to 64 atoms): 61 to 965 s each on 16 vCPUs (AMD EPYC, AMD EPYC 9755, Intel Xeon).", "HSE06+rVV10 single point in our DFT code, started from r²SCAN+rVV10's, with searches for lower electronic states, 4 runs (64 atoms): 27 to 35 s each on one H100.", "single points in our DFT code, with searches for lower electronic states, by r²SCAN+rVV10 (63 atoms): 595 s on 16 vCPUs (Intel Xeon).", "HSE06+rVV10 single point in our DFT code, started from r²SCAN+rVV10's, with searches for lower electronic states, 2 runs (1 to 63 atoms): 25 s each on one H200.", "r²SCAN+rVV10 relaxation of the solid metal in our DFT code (1 atoms): 9 s on 8 vCPUs (AMD EPYC)."]}